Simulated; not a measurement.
{"formula": "BaPt2In2", "space_group": "I4/mmm", "property": "orbital make-up of the electronic states", "method": {"name": "r²SCAN, with Löwdin's projections of the states", "program": "our DFT code", "known_error": "In our tests on 61 crystals, our DFT code and VASP agreed within 0.05 eV on a centre and 1 point on a share nine times in ten, but another choice of orbitals often changes a share by 10 to 60% of itself, and typically moves a centre by 0.1 eV, or by 0.3 for an early metal's d and 0.7 for a metal's p."}, "notes": ["Our DFT code projects the states on free atoms' orbitals, made orthogonal by Löwdin's method, and our own script averages over energy, so counts and shares are approximate.", "A shell's centre is the mean energy of the middle 80% of its filled states, over all its element's atoms, and its marks are the means around their 10% and 90% points. Its count includes its share of the bonds, so a formally empty shell has one too.", "Energies are from the Fermi level, and states are counted down to −12 eV, or −17 for Ba 5p, In 5s and In 5p. A shell may have gaps between its marks, so its centre is a mean and needn't be a level. Weight in a distant band can pull a mark far out, and the centre too.", "Densities of states are of both spins, and are converged to about 5%, except beside narrow peaks and in dips. Those at the Fermi level are averaged over about 0.1 eV, so beside a steep edge they take in its tail.", "The rest of the states lies in shells that aren't named, such as most elements' outer s, or in no orbital, as between the atoms. Most metals' empty p shells aren't projected on, so their neighbours' counts and shares take in part of that weight.", "The empty d shell of Ba is projected on for the shares, and not for the counts.", "The d shell of Ba is wide enough to take in part of the neighbours' states, so its weight at the Fermi level can be too high.", "These states are calculated without spin–orbit coupling, which would split Ba 5p, In 5p and Pt 5d."], "caution": "The crystal's structure or ground state is in some doubt; see the notes after the results.", "values": {"filled_shells": {"Ba 5p": {"electrons_per_atom": 6.0, "centre_eV": -13.46, "lower_mark_eV": -13.6, "upper_mark_eV": -12.8}, "Pt 5d": {"electrons_per_atom": 9.2, "centre_eV": -3.07, "lower_mark_eV": -4.3, "upper_mark_eV": -1.7}, "In 5s": {"electrons_per_atom": 1.3, "centre_eV": -5.68, "lower_mark_eV": -8.3, "upper_mark_eV": -1.1}, "In 5p": {"electrons_per_atom": 2.1, "centre_eV": -3.48, "lower_mark_eV": -7.9, "upper_mark_eV": -0.4}}, "states_at_the_fermi_level_per_eV_per_atom": 0.56, "mean_states_per_eV_per_atom_in_ranges_from_the_fermi_level": {"−1.5 to 0 eV": 0.45, "−0.3 to 0 eV": 0.53, "0 to 0.3 eV": 0.59, "0 to 1.5 eV": 0.49}, "shares_at_the_fermi_level_percent": {"In 5p": 42, "Pt 5d": 23, "Ba 5d": 17, "In 5s": 7, "the rest": 12}, "states_at_the_fermi_level_per_eV_per_atom_of_its_element": {"Ba 5d": 0.46, "Pt 5d": 0.32, "In 5s": 0.094, "In 5p": 0.58}}, "structure": {"cell": {"a": 4.56, "c": 11.675}, "sites": [["Ba", "2a", 0, 0, 0], ["Pt", "4e", 0, 0, 0.3841], ["In", "4d", 0, 0.5, 0.25]], "relaxed_in": "r²SCAN", "starting_structure": "a calculated one from the Materials Project"}, "ground_state": {"method": "r²SCAN", "program": "our DFT code", "energy_above_hull_meV_per_atom": 1, "magnetic_order": "none"}, "notes_on_the_results": {"notes": ["Within 1.5 eV of the Fermi level the density of states, per eV and atom and averaged over about 0.1 eV, is highest (0.60) at +0.15 eV. Within 1.5 eV of the Fermi level it is lowest (0.33) at −1.30 eV.", "The remaining notes are on the crystal's structure and ground state.", "Learned potentials relaxed some other structures of this formula and put them higher, and DFT didn't calculate them, so one may still be lower."]}, "run_times": {"this_property": ["Our DFT code, r²SCAN single point with density of states, 2 runs (5 atoms, 9×9×9 k-mesh, 16×16×16 k-mesh for the density of states): 12 to 13 s each on 16 vCPUs (AMD EPYC).", "Of these, the runs added for the analysis of the shells (methods run: r²SCAN) used 3.2 vCPU-minutes.", "Of these, the runs added for the analysis of the Fermi level (methods run: r²SCAN) used 3.5 vCPU-minutes.", "A calculation may also rest on runs that weren't added for it."]}}